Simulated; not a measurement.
{"formula": "La5PdGa2", "space_group": "Pbam", "property": "relaxed structure and formation energy", "method": {"name": "r²SCAN", "program": "dft", "known_error": "On alloys and other crystals with few anions or none in our tests, it missed measured formation enthalpies by 0.05 eV per atom and volumes by 1.5% on average. Its competing phases and elements may have used any of our builds. Put on one zero, their energies agreed within 0.13 meV per atom in nine of ten, but about one magnetic run in fifty ended in another state."}, "notes": ["The hull is built from a list of measured and predicted phases of these elements, in the same method. Most of those were relaxed by a learned potential and then loosely by DFT, which in a few left the potential's cell as it was.", "In our tests the cohesive energies of 22 transition metals missed by 0.4 eV per atom on average, and a compound carries its elements' errors in proportion.", "The states at the Fermi level are averaged over about 0.1 eV.", "A label such as La1 counts that element's sites, in the structure's order.", "The formation energy is relative to double hcp La, fcc Pd (ferromagnetic in r²SCAN, unlike the real metal; the moments lower that metal by about 10 meV per Pd atom) and α-Ga.", "Our list of phases has no other structure of this formula, so none was compared."], "values": {"formation_energy_eV_per_atom": -0.544, "energy_above_hull_meV_per_atom": 44, "cohesive_energy_eV_per_atom": 4.22, "band_gap_eV": 0.0, "states_at_fermi_level_per_eV_per_atom": 1.02, "unenhanced_sommerfeld_coefficient_mJ_per_K2_per_mol_of_atoms": 2.4, "density_g_per_cm3": 6.52, "volume_Å3_per_atom": 29.94, "magnetic_order": "none", "dimensions_of_bonding": 3, "is_polar": false, "nearest_neighbours_Å": {"La–Pd": 2.91, "La–Ga": 3.22}, "neighbours": {"La1": "4 Ga at 3.27 Å, 8 La (4 at 3.60, 2 at 3.84 and 2 at 3.85 Å) and 2 Pd at 3.87 Å", "La2": "1 Pd at 2.91 Å, 4 Ga (2 at 3.29 and 2 at 3.38 Å) and 8 La at 3.80 to 4.00 Å", "La3": "2 Pd at 3.02 Å, 3 Ga (1 at 3.22, 1 at 3.31 and 1 at 3.65 Å) and 7 La at 3.57 to 3.89 Å", "Pd": "8 La (2 at 2.91, 4 at 3.02 and 2 at 3.87 Å)", "Ga": "9 La at 3.22 to 3.65 Å"}, "lowest_mixture_of_other_formulas": [{"formula": "La5Ga3", "space_group": "P4/ncc", "share_of_atoms": 0.667, "formation_energy_eV_per_atom": -0.557, "structure_is_from": "the Materials Project"}, {"formula": "La7Pd3", "space_group": "P6_3mc", "share_of_atoms": 0.208, "formation_energy_eV_per_atom": -0.534, "structure_is_from": "the Materials Project"}, {"formula": "LaPd", "space_group": "Cmcm", "share_of_atoms": 0.125, "formation_energy_eV_per_atom": -0.844, "structure_is_from": "the Materials Project"}], "energy_above_that_mixture_meV_per_atom": 44}, "structure": {"cell": {"a": 7.748, "b": 12.718, "c": 4.862}, "sites": [["La", "2a", 0, 0, 0], ["La", "4g", 0.1461, 0.2892, 0], ["La", "4h", 0.1855, 0.5834, 0.5], ["Pd", "2c", 0, 0.5, 0], ["Ga", "4h", 0.0786, 0.8354, 0.5]], "relaxed_in": "r²SCAN", "before_relaxation": {"source": "a calculated one from the Alexandria database", "space_group": "Pbam", "cell": {"a": 7.66, "b": 12.719, "c": 4.904}, "sites": [["La", "2a", 0, 0, 0], ["La", "4g", 0.1436, 0.2874, 0], ["La", "4h", 0.1845, 0.5848, 0.5], ["Pd", "2c", 0, 0.5, 0], ["Ga", "4h", 0.082, 0.8366, 0.5]]}}, "notes_on_the_results": {"notes": ["DFT reaches this structure both by itself and after a learned potential has taken the relaxation's first steps. No distortion of lower symmetry was looked for, except any that an order of spins or orbitals brings, so the crystal may be unstable against one.", "No lower state came from starting with parallel or opposed spins. The first, coarse run had moments, which died in the relaxation."]}, "run_times": {"relaxation_and_ground_state": ["The learned potential PET-MAD, first guess at the structure, which DFT may not use (16 atoms): 12 s on 4 vCPUs (Intel Xeon).", "r²SCAN single point, 3 runs (16 atoms): from 34 s (72 k-points, light settings) to 1.7 min (24 k-points, spin-polarised) on 4 vCPUs (Intel Xeon), summing to 3.7 min.", "r²SCAN single point, 15 runs: from 14 s to 74 s (both of those: 16 atoms, 72 k-points, spin-polarised, light settings) on 16 vCPUs, summing to 9.0 min.", "r²SCAN relaxation, 3 runs (16 atoms): from 6 s (36 k-points, 3 steps) to 2.1 min (96 k-points, spin-polarised, 8 steps) on 16 vCPUs, summing to 3.9 min.", "r²SCAN single point with band energies (16 atoms, 120 k-points, bands at 110 k-points): 54 s on 16 vCPUs (Intel Xeon).", "Together these used 3.9 vCPU-hours."]}}